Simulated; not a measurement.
{"formula": "Sr2ZrTiO6", "space_group": "P4mm", "property": "band gap", "method": {"name": "HSE06, without phonons or spin–orbit coupling, but for the values that name the coupling", "program": "dft", "known_error": "In our tests on 25 oxides of early transition metals to which it gave 2 to 4 eV, HSE06 missed the measured gap, mostly an edge of absorption, by 0.4 eV on average, and was usually too wide."}, "values": {"band_gap_eV": 3.46, "gap_type": "indirect", "valence_top_at": "M", "conduction_bottom_at": "Γ", "least_direct_gap_eV": 3.89, "least_direct_gap_at": "Z", "band_gap_with_spin_orbit_eV": 3.46}, "structure": {"cell": {"a": 4.024, "c": 8.149}, "sites": [["Sr", "1a", 0, 0, 0], ["Sr", "1a", 0, 0, 0.467], ["Zr", "1b", 0.5, 0.5, 0.7224], ["Ti", "1b", 0.5, 0.5, 0.2239], ["O", "1b", 0.5, 0.5, 0.4469], ["O", "1b", 0.5, 0.5, 0.9712], ["O", "2c", 0.5, 0, 0.2099], ["O", "2c", 0.5, 0, 0.6912]], "relaxed_in": "r²SCAN", "starting_structure": "a calculated one from the Materials Project"}, "ground_state": {"method": "r²SCAN", "program": "dft", "energy_above_hull_meV_per_atom": 47, "band_gap_eV": 2.35, "magnetic_order": "none"}, "notes_on_the_results": {"notes": ["Spin–orbit coupling doesn't change the gap in r²SCAN on this structure, and so is taken not to change HSE06's.", "The remaining notes are on the crystal's structure and ground state.", "Another structure of this formula, one from the Materials Project in space group I4/m, lies 33 meV per atom below the crystal."]}, "run_times": {"this_property": ["HSE06 single point with band energies (10 atoms, 64 k-points, bands at 2 k-points): 14 s on 16 vCPUs (AMD EPYC).", "r²SCAN+SOC single point with band energies (10 atoms, 64 k-points, with a search for the band edges over many further k-points): 22 s on 16 vCPUs (AMD EPYC).", "Together these used 9.6 vCPU-minutes.", "Of these, the runs added for a study of the band edges with spin–orbit coupling (methods run: r²SCAN+SOC) used 5.9 vCPU-minutes.", "A calculation may also rest on runs that weren't added for it."]}}